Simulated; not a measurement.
{"formula": "LiGdSeS", "space_group": "R3m", "property": "magnetic ground state among collinear orders", "method": {"name": "r²SCAN", "program": "dft", "known_error": "On compounds whose moments are Gd's in our tests, it told rightly whether a magnet has a net moment or is an antiferromagnet in 74 of 88, and gave a net moment to 14 of the 68 antiferromagnets. Its competing phases and elements may have used any of our builds. Put on one zero, their energies agreed within 0.13 meV per atom in nine of ten, but about one magnetic run in fifty ended in another state."}, "notes": ["The moments are spins alone, and a site's is that within a sphere whose radius is about 0.4 of its atom's shortest bond.", "The gap in r²SCAN is typically 20 to 30% too narrow, by our tests.", "The nearest spins form triangles, whose three spins can't all be opposed. So a non-collinear order, which this search leaves out, may be lower."], "caution": "Some of these results are doubtful; see the notes after them.", "structure": {"cell": {"a": 4.033, "c": 19.005}, "sites": [["Li", "3a", 0, 0, 0], ["Gd", "3a", 0, 0, 0.4962], ["Se", "3a", 0, 0, 0.2525], ["S", "3a", 0, 0, 0.7513]], "relaxed_in": "r²SCAN", "starting_structure": "a calculated one from the Open Quantum Materials Database"}, "values": {"magnetic_order": "antiferromagnetic", "kind_of_order_is_decided_in_this_method": true, "net_moment_μB_per_formula_unit": 0.0, "site_moments_μB": {"Gd": [6.97, -6.97]}, "list_of_orders": [{"order": "the ground state's order (spins opposed in 2/3 of the Gd–Gd pairs at 4.03 Å, 2/3 at 6.75 Å and 1/3 at 6.98 Å)", "energy_meV_per_magnetic_atom": -1.6}, {"order": "spins opposed in 2/3 of the Gd–Gd pairs at 4.03 Å, 1/3 at 6.75 Å and 1/3 at 6.98 Å", "energy_meV_per_magnetic_atom": -1.6}, {"order": "spins opposed in 2/3 of the Gd–Gd pairs at 4.03 Å, 1/3 at 6.75 Å and 2/3 at 6.98 Å", "energy_meV_per_magnetic_atom": -1.5}, {"order": "spins opposed in 2/3 of the Gd–Gd pairs at 4.03 Å, 2/3 at 6.75 Å and 2/3 at 6.98 Å", "energy_meV_per_magnetic_atom": -1.4}, {"order": "parallel spins", "energy_meV_per_magnetic_atom": 0}]}, "ground_state": {"method": "r²SCAN", "program": "dft", "energy_above_hull_meV_per_atom": 4}, "notes_on_the_results": {"notes": ["By their coarse meshes of k-points, the list's energies can be several meV off.", "Spins are opposed in 2/3 of the Gd–Gd pairs at 4.03 Å.", "This is the lowest state found from six collinear starts. The list's distances and energies, per Gd, are from rougher runs with fewer k-points, on the structure relaxed from parallel spins. With the two compared states relaxed and with the full k-points, this state lies 1.5 meV per Gd below parallel spins. The list leaves out further states, from −0.2 up."]}}